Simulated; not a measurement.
{"material": "amorphous Al₀.₈Si₀.₂O₁.₆ on Si", "family": "amorphous insulators on silicon, germanium and other cubic channels", "design": {"channel": "Si", "host": "Al", "guest": "Si", "share": 0.2, "nitrogen": 0}, "what": "one periodic stack of amorphous Al₀.₈Si₀.₂O₁.₆ and Si(001), with two interfaces", "formula": "Al40O96Si98", "method": "A stack is periodic, with two abrupt interfaces on Si(001), and has no native oxide, interlayer, hydrogen or fixed charge. The insulator has just enough extra anions to take the electrons of the faces' cut bonds. The insulator was melted and quenched between the faces by the learned potential PET-MAD, with every mass set to 25 u, under restraints that keep the channel whole, its back bonds free of anions, the anions apart and the film unpolarised. Then r²SCAN relaxed it for up to about eight steps at one k-point, with the channel's inner planes held, and lined up the two sides by the potentials at their atoms. The insulator's edges are medians over 6 cells of the glass alone, which PET-MAD quenched and r²SCAN relaxed. They are from PBE0 with 1/ε∞ of exact exchange, in one snapshot of PET-MAD's zero-point and 300 K vibrations. The channel's edges are HSE06's at r²SCAN's lattice, with the valence edge raised as spin–orbit coupling raises r²SCAN's. The code is our DFT code, but for the channel's lattice and spin–orbit shift and the glass's ε∞, which are VASP's.", "check_against_measurements": {"summary": "This method failed its check, against internal photoemission from one group on 12 channels and photoemission from seven groups on silicon. Between channels, a change in the insulator's conduction edge over the channel's valence edge was 0.68 eV off (root mean square), where 0.5 was allowed and predicting no change gives 0.70. A change of insulator was 0.69 eV off for electrons, against 0.64, and 0.87 for holes, against 0.92. Without silica, both were about twice as far off as predicting no change. Against internal photoemission, the conduction edges of insulators other than silica lay 0.5 eV too low on silicon, on average, and 0.5 eV too high on germanium. Barriers for holes were 0.7 eV too high on average, and Al₂O₃'s and HfO₂'s on silicon 0.9 to 2.3 eV too high. Nine of the alloy channels weren't compared, SiGe among them. The channel's gap, which the barrier for electrons subtracts, is unchecked, as are the density, the permittivity and the bonds.", "properties": {}}, "caveats": ["The potential feels no long-range field, and it sets where the ions near the interface end up, and so the interface's dipole. Melting eight pairs again in r²SCAN moved their mean barriers by up to 0.7 eV, and the standard errors leave that out.", "A stack has a gap if r²SCAN gives it over 0.3 eV at its one k-point. The others are averaged in, and the mean is unsound if they are the majority.", "By our own rule, a cell is partly crystallised if its cations' strongest Bragg peak is over half a perfect crystal's. Glassy ones have 0.15 to 0.4 of it, and some lie between.", "The hybrid's gaps of these glasses can miss those of real films by about 2 eV either way. Silica's is 9.9 eV against a measured 8.9 (Afanas'ev and Stesmans, 2000)."], "why_null": "On silicon, melts by this potential put the conduction edges of Al₂O₃, AlN and ZrO₂ 0.9 to 1.7 eV below those from internal photoemission, so such melts' barriers are left null where the cations are mostly Al or mostly Zr.", "against_photoemission": "This very pair wasn't compared. In the check's Al₂O₃ on Si, the insulator's conduction edge over the channel's valence edge is 1.37 eV below the median of 4 series of measurements (whose values span 0.6 eV), and the barrier for holes is 1.87 eV above the median of 6 series of measurements (whose values span 1.0 eV). This design may miss by another amount.", "this_stack": {"electron_barrier_ev": null, "hole_barrier_ev": null, "r2scan_gap_at_one_k_point_ev": 0.634}, "mean_of_all_stacks": {"electron_barrier_ev": null, "hole_barrier_ev": null, "percent_with_a_gap": 90.0}, "partly_crystallised": false, "strongest_bragg_peak_of_the_cations": 0.192, "mean_atom_of_the_channel_faces": {"bonds_to_insulator_anions": 2.062, "bonds_to_insulator_cations": 0.125, "bonds_along_the_face": 0.0, "share_with_under_four_bonds": 0.0}, "largest_force_left_ev_angstrom": 0.123, "quench_ps": 14.1, "structure_from_learned_potential": {"lattice_angstrom": [[10.88, 0.0, 0.0], [0.0, 10.88, 0.0], [0.0, 0.0, 30.388]], "sites_fractional": [["Si", 0.9762, 0.9904, 0.449], ["Si", 0.2821, 0.2691, 0.4481], ["Si", 0.9946, 0.4991, 0.4574], ["Si", 0.2748, 0.7763, 0.4484], ["Si", 0.4781, 0.9887, 0.4474], ["Si", 0.7854, 0.2936, 0.4477], ["Si", 0.4799, 0.4822, 0.4505], ["Si", 0.7698, 0.7859, 0.4486], ["Si", 0.1298, 0.383, 0.4085], ["Si", 0.3802, 0.131, 0.4006], ["Si", 0.1252, 0.8818, 0.4053], ["Si", 0.3776, 0.6281, 0.4045], ["Si", 0.63, 0.3858, 0.4047], ["Si", 0.8765, 0.135, 0.4039], ["Si", 0.6272, 0.8857, 0.4031], ["Si", 0.8811, 0.6334, 0.4079], ["Si", 0.0072, 0.2561, 0.3601], ["Si", 0.25, 0.0035, 0.3585], ["Si", 0.0038, 0.7528, 0.3598], ["Si", 0.2508, 0.5032, 0.3597], ["Si", 0.5089, 0.2553, 0.3583], ["Si", 0.7521, 0.0083, 0.3583], ["Si", 0.5044, 0.7521, 0.3592], ["Si", 0.7554, 0.5092, 0.3599], ["Si", 0.125, 0.125, 0.3133], ["Si", 0.375, 0.375, 0.3133], ["Si", 0.125, 0.625, 0.3133], ["Si", 0.375, 0.875, 0.3133], ["Si", 0.625, 0.125, 0.3133], ["Si", 0.875, 0.375, 0.3133], ["Si", 0.625, 0.625, 0.3133], ["Si", 0.875, 0.875, 0.3133], ["Si", 0.0, 0.0, 0.2685], ["Si", 0.25, 0.25, 0.2685], ["Si", 0.0, 0.5, 0.2685], ["Si", 0.25, 0.75, 0.2685], ["Si", 0.5, 0.0, 0.2685], ["Si", 0.75, 0.25, 0.2685], ["Si", 0.5, 0.5, 0.2685], ["Si", 0.75, 0.75, 0.2685], ["Si", 0.125, 0.375, 0.2238], ["Si", 0.375, 0.125, 0.2238], ["Si", 0.125, 0.875, 0.2238], ["Si", 0.375, 0.625, 0.2238], ["Si", 0.625, 0.375, 0.2238], ["Si", 0.875, 0.125, 0.2238], ["Si", 0.625, 0.875, 0.2238], ["Si", 0.875, 0.625, 0.2238], ["Si", 0.0, 0.25, 0.179], ["Si", 0.25, 0.0, 0.179], ["Si", 0.0, 0.75, 0.179], ["Si", 0.25, 0.5, 0.179], ["Si", 0.5, 0.25, 0.179], ["Si", 0.75, 0.0, 0.179], ["Si", 0.5, 0.75, 0.179], ["Si", 0.75, 0.5, 0.179], ["Si", 0.125, 0.125, 0.1343], ["Si", 0.375, 0.375, 0.1343], ["Si", 0.125, 0.625, 0.1343], ["Si", 0.375, 0.875, 0.1343], ["Si", 0.625, 0.125, 0.1343], ["Si", 0.875, 0.375, 0.1343], ["Si", 0.625, 0.625, 0.1343], ["Si", 0.875, 0.875, 0.1343], ["Si", 0.9955, 0.0009, 0.0909], ["Si", 0.2581, 0.2464, 0.087], ["Si", 0.0041, 0.4958, 0.0891], ["Si", 0.253, 0.747, 0.0895], ["Si", 0.5001, 0.0014, 0.0876], ["Si", 0.7488, 0.2496, 0.0892], ["Si", 0.498, 0.4983, 0.0895], ["Si", 0.7561, 0.7469, 0.0915], ["Si", 0.1328, 0.3763, 0.0434], ["Si", 0.3868, 0.1264, 0.037], ["Si", 0.1207, 0.8731, 0.0491], ["Si", 0.3746, 0.621, 0.0432], ["Si", 0.6195, 0.37, 0.0447], ["Si", 0.8741, 0.1254, 0.0451], ["Si", 0.6313, 0.8694, 0.0485], ["Si", 0.8758, 0.6201, 0.0462], ["Si", 0.0287, 0.2251, 0.0035], ["Si", 0.2277, 0.0092, 0.0045], ["Si", 0.0188, 0.7285, 0.0042], ["Si", 0.2617, 0.491, 0.995], ["Si", 0.4853, 0.2868, 0.989], ["Si", 0.7339, 0.0086, 0.0029], ["Si", 0.5337, 0.7201, 0.0056], ["Si", 0.7348, 0.5074, 0.0044], ["O", 0.5958, 0.4207, 0.7183], ["O", 0.7755, 0.1856, 0.9092], ["O", 0.122, 0.297, 0.7197], ["Al", 0.5841, 0.8047, 0.9153], ["Al", 0.4373, 0.3708, 0.6421], ["O", 0.2441, 0.9339, 0.9593], ["O", 0.8717, 0.2931, 0.7532], ["O", 0.5302, 0.5361, 0.4968], ["O", 0.5, 0.5134, 0.6222], ["Al", 0.0622, 0.6125, 0.694], ["O", 0.0466, 0.5545, 0.504], ["O", 0.9599, 0.6477, 0.645], ["O", 0.1934, 0.9732, 0.554], ["O", 0.4948, 0.788, 0.9607], ["O", 0.266, 0.5518, 0.8484], ["O", 0.2325, 0.7234, 0.4951], ["O", 0.2384, 0.1412, 0.7926], ["Al", 0.1708, 0.9118, 0.9103], ["Al", 0.7011, 0.0417, 0.9184], ["O", 0.5168, 0.0458, 0.4944], ["Al", 0.8543, 0.3153, 0.9332], ["Al", 0.1519, 0.102, 0.5221], ["O", 0.7488, 0.0739, 0.6366], ["O", 0.2108, 0.2952, 0.8773], ["O", 0.9706, 0.0035, 0.5902], ["O", 0.5363, 0.2396, 0.6573], ["Al", 0.8381, 0.7548, 0.6417], ["O", 0.8044, 0.963, 0.8762], ["Si", 0.9268, 0.494, 0.6345], ["Al", 0.8773, 0.8533, 0.9182], ["Al", 0.5177, 0.2788, 0.7189], ["Al", 0.5432, 0.779, 0.8187], ["O", 0.847, 0.0557, 0.7319], ["Si", 0.7476, 0.1855, 0.5401], ["O", 0.987, 0.7589, 0.9506], ["Al", 0.1926, 0.1569, 0.8538], ["Si", 0.3891, 0.1494, 0.7846], ["O", 0.0413, 0.4491, 0.6057], ["O", 0.6268, 0.2925, 0.8512], ["O", 0.7439, 0.7467, 0.9111], ["O", 0.493, 0.7591, 0.6363], ["O", 0.9933, 0.1906, 0.6545], ["O", 0.8775, 0.8833, 0.4637], ["Al", 0.5717, 0.0051, 0.7453], ["Si", 0.5632, 0.37, 0.8904], ["Al", 0.983, 0.1757, 0.5967], ["O", 0.7969, 0.4326, 0.9644], ["Al", 0.9848, 0.3908, 0.7355], ["O", 0.3784, 0.8812, 0.459], ["O", 0.0872, 0.7702, 0.7165], ["O", 0.2431, 0.5148, 0.9383], ["O", 0.643, 0.4913, 0.8975], ["Al", 0.6901, 0.6283, 0.8741], ["O", 0.4762, 0.7469, 0.5528], ["O", 0.7904, 0.4653, 0.6202], ["Al", 0.135, 0.6643, 0.5331], ["Al", 0.5853, 0.7595, 0.6847], ["O", 0.8889, 0.3922, 0.4657], ["O", 0.6152, 0.2024, 0.5676], ["O", 0.0254, 0.9318, 0.7949], ["Al", 0.5997, 0.1297, 0.6202], ["Si", 0.8043, 0.6397, 0.7953], ["O", 0.0236, 0.5471, 0.8975], ["O", 0.4451, 0.1021, 0.8295], ["O", 0.256, 0.6106, 0.5824], ["O", 0.6461, 0.1636, 0.7427], ["O", 0.4285, 0.4019, 0.8668], ["O", 0.6338, 0.6134, 0.9906], ["O", 0.5393, 0.7061, 0.8725], ["Al", 0.118, 0.6371, 0.9309], ["Al", 0.4977, 0.0846, 0.5475], ["O", 0.9886, 0.2675, 0.9551], ["O", 0.1277, 0.6286, 0.9898], ["O", 0.0374, 0.4477, 0.8173], ["O", 0.8027, 0.9458, 0.9586], ["O", 0.6969, 0.743, 0.492], ["Al", 0.2595, 0.2087, 0.6011], ["O", 0.0844, 0.5262, 0.7446], ["O", 0.7596, 0.0377, 0.5378], ["O", 0.3848, 0.1513, 0.5771], ["Al", 0.5867, 0.8213, 0.5901], ["O", 0.808, 0.1366, 0.8122], ["O", 0.5722, 0.9093, 0.7887], ["O", 0.1225, 0.201, 0.5702], ["O", 0.6375, 0.086, 0.9725], ["O", 0.5493, 0.6711, 0.7299], ["O", 0.053, 0.773, 0.5651], ["O", 0.8376, 0.5685, 0.8429], ["Al", 0.1944, 0.4901, 0.6145], ["O", 0.0968, 0.05, 0.7175], ["O", 0.2337, 0.1608, 0.6558], ["Si", 0.6034, 0.5407, 0.7483], ["Al", 0.7736, 0.2405, 0.8545], ["Al", 0.2702, 0.7167, 0.8483], ["Al", 0.6615, 0.5582, 0.6205], ["Al", 0.0588, 0.9042, 0.6841], ["O", 0.4293, 0.0837, 0.7388], ["O", 0.7525, 0.5481, 0.7588], ["O", 0.2582, 0.0172, 0.8763], ["O", 0.7238, 0.2458, 0.4934], ["O", 0.0241, 0.0598, 0.4926], ["O", 0.8572, 0.2361, 0.5707], ["O", 0.7537, 0.8438, 0.604], ["O", 0.136, 0.8942, 0.6358], ["Si", 0.095, 0.9048, 0.5841], ["Al", 0.417, 0.4284, 0.807], ["O", 0.6954, 0.7152, 0.818], ["O", 0.3813, 0.3745, 0.464], ["O", 0.3763, 0.3604, 0.6962], ["O", 0.6632, 0.6498, 0.5748], ["O", 0.7107, 0.6719, 0.6628], ["Si", 0.7931, 0.1696, 0.7596], ["Al", 0.7812, 0.9914, 0.6852], ["O", 0.5564, 0.9588, 0.8958], ["O", 0.2002, 0.7528, 0.8984], ["O", 0.4436, 0.2874, 0.7766], ["O", 0.1283, 0.1172, 0.9938], ["O", 0.0423, 0.1289, 0.8319], ["O", 0.6353, 0.9172, 0.6994], ["Al", 0.8096, 0.9853, 0.5873], ["Al", 0.242, 0.427, 0.7168], ["Al", 0.9389, 0.0033, 0.8462], ["O", 0.9492, 0.4656, 0.6866], ["O", 0.1629, 0.7055, 0.8036], ["Al", 0.2784, 0.4321, 0.8898], ["O", 0.5315, 0.5328, 0.7955], ["O", 0.3693, 0.3818, 0.9872], ["O", 0.2982, 0.3666, 0.6112], ["O", 0.3825, 0.8296, 0.835], ["Al", 0.0933, 0.0713, 0.7775], ["O", 0.5536, 0.9845, 0.5922], ["Al", 0.1627, 0.5376, 0.7988], ["Al", 0.4131, 0.6533, 0.5959], ["Si", 0.9541, 0.4786, 0.8591], ["O", 0.0184, 0.9267, 0.8913], ["Al", 0.5941, 0.6601, 0.522], ["O", 0.9136, 0.7148, 0.7763], ["Al", 0.4182, 0.9767, 0.8622], ["Si", 0.1139, 0.1771, 0.6842], ["O", 0.1976, 0.535, 0.6722], ["O", 0.8966, 0.8803, 0.674], ["Al", 0.0519, 0.7843, 0.7739], ["O", 0.8818, 0.3551, 0.8749], ["O", 0.2866, 0.4606, 0.7724], ["O", 0.247, 0.1918, 0.4913], ["O", 0.5341, 0.2964, 0.9364]]}, "structure_after_r2scan": {"lattice_angstrom": [[10.88, 0.0, 0.0], [0.0, 10.88, 0.0], [0.0, 0.0, 30.388]], "sites_fractional": [["Si", 0.9749, 0.9866, 0.4471], ["Si", 0.281, 0.263, 0.4471], ["Si", 0.9922, 0.4958, 0.4542], ["Si", 0.2737, 0.7736, 0.4465], ["Si", 0.475, 0.9862, 0.4435], ["Si", 0.7836, 0.2912, 0.4452], ["Si", 0.4799, 0.4757, 0.4472], ["Si", 0.7684, 0.783, 0.4469], ["Si", 0.129, 0.3789, 0.4084], ["Si", 0.3765, 0.1281, 0.3986], ["Si", 0.124, 0.8791, 0.4045], ["Si", 0.3768, 0.6252, 0.4038], ["Si", 0.6293, 0.3821, 0.4025], ["Si", 0.8755, 0.1325, 0.4032], ["Si", 0.6269, 0.8835, 0.4022], ["Si", 0.879, 0.6313, 0.4069], ["Si", 0.0061, 0.2546, 0.3595], ["Si", 0.2475, 0.0005, 0.3573], ["Si", 0.0021, 0.7512, 0.3591], ["Si", 0.2496, 0.5006, 0.3593], ["Si", 0.5066, 0.2531, 0.3571], ["Si", 0.7513, 0.0067, 0.3576], ["Si", 0.5032, 0.7506, 0.3586], ["Si", 0.7548, 0.5076, 0.3587], ["Si", 0.125, 0.125, 0.3133], ["Si", 0.375, 0.375, 0.3133], ["Si", 0.125, 0.625, 0.3133], ["Si", 0.375, 0.875, 0.3133], ["Si", 0.625, 0.125, 0.3133], ["Si", 0.875, 0.375, 0.3133], ["Si", 0.625, 0.625, 0.3133], ["Si", 0.875, 0.875, 0.3133], ["Si", 0.0, 0.0, 0.2685], ["Si", 0.25, 0.25, 0.2685], ["Si", 0.0, 0.5, 0.2685], ["Si", 0.25, 0.75, 0.2685], ["Si", 0.5, 0.0, 0.2685], ["Si", 0.75, 0.25, 0.2685], ["Si", 0.5, 0.5, 0.2685], ["Si", 0.75, 0.75, 0.2685], ["Si", 0.125, 0.375, 0.2238], ["Si", 0.375, 0.125, 0.2238], ["Si", 0.125, 0.875, 0.2238], ["Si", 0.375, 0.625, 0.2238], ["Si", 0.625, 0.375, 0.2238], ["Si", 0.875, 0.125, 0.2238], ["Si", 0.625, 0.875, 0.2238], ["Si", 0.875, 0.625, 0.2238], ["Si", 0.0, 0.25, 0.179], ["Si", 0.25, 0.0, 0.179], ["Si", 0.0, 0.75, 0.179], ["Si", 0.25, 0.5, 0.179], ["Si", 0.5, 0.25, 0.179], ["Si", 0.75, 0.0, 0.179], ["Si", 0.5, 0.75, 0.179], ["Si", 0.75, 0.5, 0.179], ["Si", 0.125, 0.125, 0.1343], ["Si", 0.375, 0.375, 0.1343], ["Si", 0.125, 0.625, 0.1343], ["Si", 0.375, 0.875, 0.1343], ["Si", 0.625, 0.125, 0.1343], ["Si", 0.875, 0.375, 0.1343], ["Si", 0.625, 0.625, 0.1343], ["Si", 0.875, 0.875, 0.1343], ["Si", 0.9942, 0.001, 0.0908], ["Si", 0.2561, 0.2469, 0.0865], ["Si", 0.0031, 0.4956, 0.0887], ["Si", 0.2508, 0.7474, 0.0893], ["Si", 0.4987, 0.0018, 0.0875], ["Si", 0.7477, 0.2493, 0.0885], ["Si", 0.4968, 0.4977, 0.089], ["Si", 0.7555, 0.7462, 0.0914], ["Si", 0.1271, 0.372, 0.042], ["Si", 0.3814, 0.1238, 0.036], ["Si", 0.117, 0.8725, 0.0486], ["Si", 0.3692, 0.6181, 0.0428], ["Si", 0.6157, 0.3677, 0.0434], ["Si", 0.8703, 0.1219, 0.0438], ["Si", 0.6265, 0.8652, 0.0487], ["Si", 0.8704, 0.6163, 0.0454], ["Si", 0.0243, 0.2197, 0.0015], ["Si", 0.2222, 0.0065, 0.0031], ["Si", 0.0136, 0.7262, 0.0047], ["Si", 0.2566, 0.4859, 0.9944], ["Si", 0.4777, 0.2824, 0.9892], ["Si", 0.7278, 0.0031, 0.0029], ["Si", 0.5279, 0.7163, 0.0059], ["Si", 0.7281, 0.5056, 0.0025], ["O", 0.5926, 0.4124, 0.7153], ["O", 0.7629, 0.1801, 0.9076], ["O", 0.1105, 0.291, 0.7176], ["Al", 0.5743, 0.8005, 0.9167], ["Al", 0.4283, 0.3678, 0.6412], ["O", 0.241, 0.9275, 0.9583], ["O", 0.8563, 0.2885, 0.7476], ["O", 0.5346, 0.5241, 0.4937], ["O", 0.493, 0.5067, 0.6193], ["Al", 0.053, 0.6053, 0.6917], ["O", 0.0438, 0.5518, 0.5011], ["O", 0.9516, 0.6416, 0.6414], ["O", 0.1906, 0.9729, 0.5554], ["O", 0.485, 0.7868, 0.9616], ["O", 0.2501, 0.5475, 0.8488], ["O", 0.2306, 0.7232, 0.4937], ["O", 0.223, 0.1309, 0.7914], ["Al", 0.1588, 0.9049, 0.9114], ["Al", 0.6914, 0.0369, 0.9185], ["O", 0.5106, 0.0509, 0.4899], ["Al", 0.8423, 0.3085, 0.9328], ["Al", 0.1503, 0.0973, 0.5206], ["O", 0.7273, 0.0657, 0.6333], ["O", 0.1921, 0.2927, 0.8737], ["O", 0.9613, 0.9993, 0.5879], ["O", 0.5241, 0.2357, 0.6561], ["Al", 0.8296, 0.749, 0.6382], ["O", 0.7936, 0.9573, 0.8743], ["Si", 0.9187, 0.4871, 0.6324], ["Al", 0.8663, 0.8452, 0.9183], ["Al", 0.5093, 0.2755, 0.7165], ["Al", 0.5353, 0.7862, 0.8221], ["O", 0.8288, 0.0506, 0.7288], ["Si", 0.7434, 0.1829, 0.5374], ["O", 0.9781, 0.755, 0.9506], ["Al", 0.1758, 0.1511, 0.8531], ["Si", 0.3746, 0.1337, 0.7832], ["O", 0.0337, 0.4392, 0.6044], ["O", 0.6124, 0.2882, 0.8497], ["O", 0.7331, 0.741, 0.9097], ["O", 0.4856, 0.7514, 0.6317], ["O", 0.9859, 0.183, 0.652], ["O", 0.8767, 0.8796, 0.4621], ["Al", 0.5591, 0.9952, 0.7432], ["Si", 0.5468, 0.3609, 0.8899], ["Al", 0.9794, 0.1707, 0.594], ["O", 0.7854, 0.4323, 0.9607], ["Al", 0.974, 0.3855, 0.7335], ["O", 0.3772, 0.8787, 0.4573], ["O", 0.0688, 0.7623, 0.7151], ["O", 0.2298, 0.5082, 0.9375], ["O", 0.6195, 0.4861, 0.8965], ["Al", 0.6736, 0.621, 0.8747], ["O", 0.4715, 0.7343, 0.5482], ["O", 0.7829, 0.4577, 0.618], ["Al", 0.1299, 0.6621, 0.5299], ["Al", 0.5736, 0.7507, 0.6811], ["O", 0.8869, 0.3894, 0.4635], ["O", 0.6102, 0.1962, 0.5642], ["O", 0.0127, 0.9226, 0.7935], ["Al", 0.5726, 0.1233, 0.616], ["Si", 0.7894, 0.6321, 0.7961], ["O", 0.0095, 0.5453, 0.8962], ["O", 0.4278, 0.0959, 0.8297], ["O", 0.2504, 0.6014, 0.5802], ["O", 0.6286, 0.1567, 0.7387], ["O", 0.4123, 0.39, 0.8649], ["O", 0.6276, 0.6121, 0.9878], ["O", 0.5264, 0.7042, 0.8735], ["Al", 0.1067, 0.6316, 0.9305], ["Al", 0.4939, 0.0789, 0.5434], ["O", 0.9788, 0.2638, 0.9534], ["O", 0.1224, 0.6279, 0.9889], ["O", 0.0192, 0.4493, 0.8153], ["O", 0.7922, 0.9403, 0.9571], ["O", 0.6945, 0.7399, 0.4905], ["Al", 0.259, 0.1953, 0.6017], ["O", 0.0805, 0.5176, 0.7423], ["O", 0.7578, 0.0357, 0.5339], ["O", 0.3999, 0.1401, 0.5855], ["Al", 0.5832, 0.8097, 0.585], ["O", 0.7886, 0.1391, 0.8085], ["O", 0.5696, 0.9045, 0.7877], ["O", 0.1232, 0.1944, 0.5696], ["O", 0.6302, 0.0802, 0.9724], ["O", 0.534, 0.6575, 0.7245], ["O", 0.0508, 0.7704, 0.5628], ["O", 0.8174, 0.5571, 0.8432], ["Al", 0.1871, 0.4813, 0.6125], ["O", 0.0817, 0.0438, 0.7165], ["O", 0.2263, 0.1517, 0.6562], ["Si", 0.5926, 0.5328, 0.7454], ["Al", 0.7595, 0.2357, 0.8531], ["Al", 0.2607, 0.7117, 0.8479], ["Al", 0.6544, 0.5507, 0.6181], ["Al", 0.0422, 0.898, 0.6831], ["O", 0.4104, 0.0581, 0.7395], ["O", 0.741, 0.5487, 0.7565], ["O", 0.2414, 0.0137, 0.8765], ["O", 0.7203, 0.2472, 0.4914], ["O", 0.0243, 0.0547, 0.4911], ["O", 0.8539, 0.2315, 0.5683], ["O", 0.7494, 0.8361, 0.5993], ["O", 0.1225, 0.8894, 0.6354], ["Si", 0.0874, 0.902, 0.5832], ["Al", 0.409, 0.4097, 0.8051], ["O", 0.6778, 0.7055, 0.8178], ["O", 0.3809, 0.369, 0.4614], ["O", 0.3673, 0.3614, 0.6954], ["O", 0.6586, 0.6412, 0.5721], ["O", 0.7021, 0.6671, 0.6594], ["Si", 0.7762, 0.1663, 0.7561], ["Al", 0.7642, 0.9861, 0.6819], ["O", 0.5461, 0.9536, 0.895], ["O", 0.1876, 0.7475, 0.8973], ["O", 0.4304, 0.2708, 0.7729], ["O", 0.1236, 0.113, 0.9882], ["O", 0.0262, 0.1193, 0.8306], ["O", 0.6205, 0.9083, 0.6967], ["Al", 0.797, 0.9827, 0.5845], ["Al", 0.2305, 0.4228, 0.7166], ["Al", 0.9307, 0.9897, 0.8459], ["O", 0.9405, 0.4641, 0.685], ["O", 0.1613, 0.7, 0.8002], ["Al", 0.2641, 0.4256, 0.8891], ["O", 0.5201, 0.5149, 0.7916], ["O", 0.3654, 0.3814, 0.9833], ["O", 0.291, 0.3567, 0.6099], ["O", 0.3718, 0.8292, 0.8356], ["Al", 0.0789, 0.0627, 0.7768], ["O", 0.5517, 0.971, 0.5845], ["Al", 0.1531, 0.5307, 0.7987], ["Al", 0.407, 0.6457, 0.5918], ["Si", 0.9396, 0.4734, 0.8588], ["O", 0.0074, 0.9174, 0.8909], ["Al", 0.593, 0.6502, 0.5184], ["O", 0.9068, 0.7027, 0.7813], ["Al", 0.4021, 0.9752, 0.8649], ["Si", 0.1036, 0.1698, 0.683], ["O", 0.1886, 0.5282, 0.6701], ["O", 0.8815, 0.8753, 0.6715], ["Al", 0.042, 0.7744, 0.7733], ["O", 0.8706, 0.3478, 0.8739], ["O", 0.2744, 0.4466, 0.7733], ["O", 0.2523, 0.1862, 0.492], ["O", 0.5225, 0.2836, 0.935]]}, "definitions": "The barrier for holes is the channel's valence edge less the insulator's, and that for electrons is the insulator's conduction edge less the channel's. By our own rule, the glass's valence edge passes over one filled level for every 20 anions, which in oxides usually puts it 0.2 to 0.7 eV under the highest, and with nitrogen can put it further. Its conduction edge passes over up to as many empty levels that are spread over fewer than ten atoms.", "run_times": ["r²SCAN and HSE06 on the channel's crystal in our DFT code (8 atoms): 26 s on 16 vCPUs (Intel Xeon).", "melt, quench and vibrations of the glass with PET-MAD, 6 runs (117 atoms): 1,820 to 1,961 s each on 4 vCPUs (AMD EPYC).", "r²SCAN relaxation of the glass in our DFT code, 6 runs (117 atoms): 81 to 266 s each on 16 vCPUs (AMD EPYC).", "levels of the glass in our DFT code, once with HSE06 and twice with dielectric-dependent PBE0, 6 runs (117 atoms): 115 to 319 s each on 16 vCPUs (AMD EPYC).", "melt and quench of the insulator on the channel with PET-MAD, 10 runs (234 atoms): 831 to 1,575 s each on 16 vCPUs (AMD EPYC, Intel Xeon).", "r²SCAN relaxation of the stack in our DFT code, 10 runs (234 atoms): 92 to 159 s each on 16 vCPUs (AMD EPYC, Intel Xeon)."]}